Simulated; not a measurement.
{"series": "Capture at the (-1/-2) level of V_Si in 4H-SiC, alone and with a neighbouring defect", "what_changes": "the neighbour", "about": "These values are gathered from the members' own records, and the series may have further members that aren't given here. A pair of members is compared in the methods that have both. The methods disagree on it if two put it in opposite orders, each by more than any stated margin, and it's otherwise too close to tell if one is within that margin. Signs are counted likewise. A percentage is null where the mean size is within the margin. Agreement between methods doesn't show that they're right.", "quantities": [{"quantity": "the level above the valence band, in eV", "methods_and_checks": ["DFT, in supercells of 120 to 224 sites, with the screened hybrid HSE06, r²SCAN with 1/ε∞ of exact exchange (DD-r²SCAN), the middle-range hybrid HISS and plain r²SCAN. Each has its own band edges and its own curves, along the line between the two charges' minima. A small v is a vacancy. HSE06's levels passed their lab check, missing 55 measured ones, mostly in Si, Ge and GaN, by 0.13 eV on average (10% of the gap), while HISS's and r²SCAN's failed it. HSE06's differences within a host missed by 0.14 eV, nearly their own mean size, its only three in oxides were about 0.4 eV too shallow, and no gate oxide or silicon nitride was checked."], "members": [{"member": "V_Si–v_Si", "note": "It lies on the hexagonal site of Si and the quasi-cubic site of Si. Its own record has further notes.", "HSE06": 2.31, "DD-r²SCAN": 2.47, "HISS": 2.65, "r²SCAN": 1.94}, {"member": "V_Si–H_i", "note": "It lies on the quasi-cubic site of Si.", "HSE06": 2.49, "DD-r²SCAN": 2.57, "HISS": 2.57}, {"member": "Be_Si–V_Si", "note": "It lies on the hexagonal site of Si and the quasi-cubic site of Si.", "HSE06": 1.97, "DD-r²SCAN": 2.1, "HISS": 1.96, "r²SCAN": 1.85}, {"member": "B_C–V_Si", "note": "It lies on the quasi-cubic site of C and the quasi-cubic site of Si. Its own record has further notes.", "HSE06": 2.87, "DD-r²SCAN": 2.96, "HISS": 3.0, "r²SCAN": 2.6}, {"member": "B_Si–V_Si", "note": "It lies on the hexagonal site of Si and the quasi-cubic site of Si. Its own record has further notes.", "HSE06": 2.46, "DD-r²SCAN": 2.54, "HISS": 2.5, "r²SCAN": 2.24}, {"member": "V_Si–F_i", "note": "It lies on the hexagonal site of Si.", "HSE06": 2.34, "DD-r²SCAN": 2.42, "HISS": 2.4, "r²SCAN": 2.12}, {"member": "Mg_Si–V_Si", "note": "It lies on the quasi-cubic site of Si and the quasi-cubic site of Si.", "DD-r²SCAN": 2.14, "HISS": 2.0, "r²SCAN": 1.89}, {"member": "Al_Si–V_Si", "note": "It lies on the hexagonal site of Si and the quasi-cubic site of Si. Its own record has further notes.", "HSE06": 2.56, "DD-r²SCAN": 2.64, "HISS": 2.59, "r²SCAN": 2.35}, {"member": "Sc_Si–V_Si", "note": "It lies on the quasi-cubic site of Si and the quasi-cubic site of Si. Its own record has further notes.", "HSE06": 2.7, "DD-r²SCAN": 2.78, "HISS": 2.74, "r²SCAN": 2.48}, {"member": "Ga_Si–V_Si", "note": "It lies on the hexagonal site of Si and the quasi-cubic site of Si. Its own record has further notes.", "HSE06": 2.57, "DD-r²SCAN": 2.65, "HISS": 2.61, "r²SCAN": 2.36}]}, {"quantity": "the mean of the two charges' relaxation energies, in eV", "methods_and_checks": ["DFT, in supercells of 120 to 224 sites, with the screened hybrid HSE06, r²SCAN with 1/ε∞ of exact exchange (DD-r²SCAN), the middle-range hybrid HISS and plain r²SCAN. Each has its own band edges and its own curves, along the line between the two charges' minima. A small v is a vacancy. These missed their lab check: 20 in HSE06, mostly in GaN, were too large by 0.17 eV on average (53% of their mean), as an offset and not a factor, though changes within a host were good to 28%."], "members": [{"member": "V_Si–v_Si", "note": "It lies on the hexagonal site of Si and the quasi-cubic site of Si. Its own record has further notes.", "HSE06": 0.38, "DD-r²SCAN": 0.41, "HISS": 0.46}, {"member": "V_Si–H_i", "note": "It lies on the quasi-cubic site of Si.", "DD-r²SCAN": 0.36, "HISS": 0.4, "r²SCAN": 0.31}, {"member": "Be_Si–V_Si", "note": "It lies on the hexagonal site of Si and the quasi-cubic site of Si.", "HISS": 0.43}, {"member": "B_C–V_Si", "note": "It lies on the quasi-cubic site of C and the quasi-cubic site of Si. Its own record has further notes.", "r²SCAN": 0.3}, {"member": "B_Si–V_Si", "note": "It lies on the hexagonal site of Si and the quasi-cubic site of Si. Its own record has further notes.", "HSE06": 0.37, "DD-r²SCAN": 0.37, "r²SCAN": 0.32}, {"member": "V_Si–F_i", "note": "It lies on the hexagonal site of Si.", "HISS": 0.4, "r²SCAN": 0.3}, {"member": "Mg_Si–V_Si", "note": "It lies on the quasi-cubic site of Si and the quasi-cubic site of Si.", "HSE06": 0.36, "DD-r²SCAN": 0.36, "HISS": 0.4, "r²SCAN": 0.32}, {"member": "Al_Si–V_Si", "note": "It lies on the hexagonal site of Si and the quasi-cubic site of Si. Its own record has further notes.", "HSE06": 0.4, "DD-r²SCAN": 0.4, "HISS": 0.46, "r²SCAN": 0.34}, {"member": "Sc_Si–V_Si", "note": "It lies on the quasi-cubic site of Si and the quasi-cubic site of Si. Its own record has further notes.", "HSE06": 0.41, "DD-r²SCAN": 0.41, "HISS": 0.47, "r²SCAN": 0.34}, {"member": "Ga_Si–V_Si", "note": "It lies on the hexagonal site of Si and the quasi-cubic site of Si. Its own record has further notes.", "HISS": 0.44}]}, {"quantity": "the classical barrier to capturing an electron, in eV, where the level is in the gap and the curves give one under 2.5", "methods_and_checks": ["DFT, in supercells of 120 to 224 sites, with the screened hybrid HSE06, r²SCAN with 1/ε∞ of exact exchange (DD-r²SCAN), the middle-range hybrid HISS and plain r²SCAN. Each has its own band edges and its own curves, along the line between the two charges' minima. A small v is a vacancy. These missed their lab check: half of 16 in HSE06 were 0.12 to 2.3 eV where the measured activation energy is under 0.09, so a high one doesn't show that the real capture is slow."], "members": [{"member": "V_Si–v_Si", "note": "It lies on the hexagonal site of Si and the quasi-cubic site of Si. Its own record has further notes. HSE06's, DD-r²SCAN's, HISS's and r²SCAN's rest on an extended curve."}, {"member": "V_Si–H_i", "note": "It lies on the quasi-cubic site of Si.", "HSE06": 0.07, "r²SCAN": 0.0}, {"member": "Be_Si–V_Si", "note": "It lies on the hexagonal site of Si and the quasi-cubic site of Si."}, {"member": "B_C–V_Si", "note": "It lies on the quasi-cubic site of C and the quasi-cubic site of Si. Its own record has further notes.", "HSE06": 0.0, "DD-r²SCAN": 0.03, "HISS": 0.06, "r²SCAN": 0.07}, {"member": "B_Si–V_Si", "note": "It lies on the hexagonal site of Si and the quasi-cubic site of Si. Its own record has further notes.", "HSE06": 0.07, "r²SCAN": 0.0}, {"member": "V_Si–F_i", "note": "It lies on the hexagonal site of Si.", "r²SCAN": 0.03}, {"member": "Mg_Si–V_Si", "note": "It lies on the quasi-cubic site of Si and the quasi-cubic site of Si."}, {"member": "Al_Si–V_Si", "note": "It lies on the hexagonal site of Si and the quasi-cubic site of Si. Its own record has further notes.", "HSE06": 0.02, "r²SCAN": 0.01}, {"member": "Sc_Si–V_Si", "note": "It lies on the quasi-cubic site of Si and the quasi-cubic site of Si. Its own record has further notes.", "HSE06": 0.0, "DD-r²SCAN": 0.06, "r²SCAN": 0.04}, {"member": "Ga_Si–V_Si", "note": "It lies on the hexagonal site of Si and the quasi-cubic site of Si. Its own record has further notes.", "HSE06": 0.02, "r²SCAN": 0.01}]}, {"quantity": "the classical barrier to capturing a hole, in eV, where the level is in the gap and the curves give one under 2.5", "methods_and_checks": ["DFT, in supercells of 120 to 224 sites, with the screened hybrid HSE06, r²SCAN with 1/ε∞ of exact exchange (DD-r²SCAN), the middle-range hybrid HISS and plain r²SCAN. Each has its own band edges and its own curves, along the line between the two charges' minima. A small v is a vacancy. These missed their lab check: half of 16 in HSE06 were 0.12 to 2.3 eV where the measured activation energy is under 0.09, so a high one doesn't show that the real capture is slow."], "members": [{"member": "V_Si–v_Si", "note": "It lies on the hexagonal site of Si and the quasi-cubic site of Si. Its own record has further notes. HSE06's is over 2.5."}, {"member": "V_Si–H_i", "note": "It lies on the quasi-cubic site of Si. HSE06's is over 2.5."}, {"member": "Be_Si–V_Si", "note": "It lies on the hexagonal site of Si and the quasi-cubic site of Si."}, {"member": "B_C–V_Si", "note": "It lies on the quasi-cubic site of C and the quasi-cubic site of Si. Its own record has further notes. HSE06's is over 2.5."}, {"member": "B_Si–V_Si", "note": "It lies on the hexagonal site of Si and the quasi-cubic site of Si. Its own record has further notes. HSE06's is over 2.5."}, {"member": "V_Si–F_i", "note": "It lies on the hexagonal site of Si. HSE06's is over 2.5."}, {"member": "Mg_Si–V_Si", "note": "It lies on the quasi-cubic site of Si and the quasi-cubic site of Si."}, {"member": "Al_Si–V_Si", "note": "It lies on the hexagonal site of Si and the quasi-cubic site of Si. Its own record has further notes. HSE06's is over 2.5."}, {"member": "Sc_Si–V_Si", "note": "It lies on the quasi-cubic site of Si and the quasi-cubic site of Si. Its own record has further notes. HSE06's is over 2.5."}, {"member": "Ga_Si–V_Si", "note": "It lies on the hexagonal site of Si and the quasi-cubic site of Si. Its own record has further notes. HSE06's is over 2.5."}]}]}